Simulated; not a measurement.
{"formula": "C4H10N10O8P2Zn3", "space_group": "C2/c", "property": "electric field gradients and quadrupole couplings", "method": {"name": "r²SCAN+rVV10", "program": "dft", "known_error": "In our tests on 74 crystals, 83 quadrupole couplings of various elements lay typically 10% from the measured ones, and within 25% four times in five, though small ones can be far off."}, "notes": ["The gradients are for atoms at rest. Vzz is the tensor's principal value of largest size. A coupling is the size of eQVzz/h, for the isotope's tabulated quadrupole moment Q (Stone, IAEA, INDC(NDS)-0833, 2021). A site's number counts its element's sites in the structure's order.", "Our tests had no ²H, and no ¹⁴N in a molecule. Where water or a CH₃, NH₃ or NH₄ group turns, a measured coupling is an average, and can be far smaller.", "The remaining notes are on the crystal's structure and ground state.", "The gap in r²SCAN+rVV10 is typically 20 to 30% too narrow, by our tests."], "caution": "Some of these results are doubtful; see the notes after them.", "structure": {"cell": {"a": 18.844, "b": 5.127, "c": 16.147, "beta": 114.19}, "sites": [["Zn", "4e", 0, 0.225, 0.25], ["Zn", "8f", 0.1819, 0.4331, 0.0342], ["C", "8f", 0.0746, 0.3584, 0.1273], ["C", "8f", 0.1473, 0.3108, 0.6852], ["P", "8f", 0.1462, 0.0724, 0.4166], ["O", "8f", 0.0669, 0.0207, 0.8423], ["O", "8f", 0.1426, 0.3687, 0.4248], ["O", "8f", 0.1597, 0.0606, 0.0081], ["O", "8f", 0.2099, 0.0107, 0.8854], ["N", "8f", 0.0403, 0.1584, 0.0716], ["N", "8f", 0.0583, 0.4298, 0.1963], ["N", "8f", 0.1053, 0.3568, 0.7328], ["N", "8f", 0.1294, 0.4877, 0.6177], ["N", "8f", 0.202, 0.8742, 0.2037], ["H", "8f", 0.008, 0.0386, 0.0924], ["H", "8f", 0.0734, 0.0735, 0.0425], ["H", "8f", 0.0978, 0.2455, 0.7819], ["H", "8f", 0.2076, -0.001, 0.7542], ["H", "8f", 0.2131, 0.0627, 0.6506]], "relaxed_in": "r²SCAN+rVV10", "starting_structure": "a measured one from the Crystallography Open Database"}, "values": {"sites": {"Zn1": {"Vzz_1e21_V_per_m2": 2.34, "asymmetry": 0.96, "isotope": "67Zn", "quadrupole_coupling_size_MHz": 6.91, "highest_NQR_line_MHz": 1.84}, "Zn2": {"Vzz_1e21_V_per_m2": -2.43, "asymmetry": 0.63, "isotope": "67Zn", "quadrupole_coupling_size_MHz": 7.18, "highest_NQR_line_MHz": 2.02}, "C1": {"Vzz_1e21_V_per_m2": 1.61, "asymmetry": 0.5}, "C2": {"Vzz_1e21_V_per_m2": 1.38, "asymmetry": 0.64}, "P": {"Vzz_1e21_V_per_m2": -1.16, "asymmetry": 0.56}, "O1": {"Vzz_1e21_V_per_m2": 8.64, "asymmetry": 0.31, "isotope": "17O", "quadrupole_coupling_size_MHz": 5.35, "highest_NQR_line_MHz": 1.58}, "O2": {"Vzz_1e21_V_per_m2": 9.23, "asymmetry": 0.44, "isotope": "17O", "quadrupole_coupling_size_MHz": 5.72, "highest_NQR_line_MHz": 1.66}, "O3": {"Vzz_1e21_V_per_m2": 9.04, "asymmetry": 0.38, "isotope": "17O", "quadrupole_coupling_size_MHz": 5.6, "highest_NQR_line_MHz": 1.63}, "O4": {"Vzz_1e21_V_per_m2": 8.93, "asymmetry": 0.5, "isotope": "17O", "quadrupole_coupling_size_MHz": 5.53, "highest_NQR_line_MHz": 1.59}, "N1": {"Vzz_1e21_V_per_m2": -8.36, "asymmetry": 0.35, "Vzz_axis": "at 77° to the line to its nearest atom, an H", "isotope": "14N", "quadrupole_coupling_size_MHz": 4.13, "highest_NQR_line_MHz": 3.46}, "N2": {"Vzz_1e21_V_per_m2": 9.29, "asymmetry": 0.36, "Vzz_axis": "at 57° to its shortest bond (to C)", "isotope": "14N", "quadrupole_coupling_size_MHz": 4.59, "highest_NQR_line_MHz": 3.86}, "N3": {"Vzz_1e21_V_per_m2": -8.74, "asymmetry": 0.84, "Vzz_axis": "at 88° to the line to its nearest atom, an H", "isotope": "14N", "quadrupole_coupling_size_MHz": 4.32, "highest_NQR_line_MHz": 4.14}, "N4": {"Vzz_1e21_V_per_m2": 5.6, "asymmetry": 0.1, "Vzz_axis": "at 37° to its shortest bond (to C)", "isotope": "14N", "quadrupole_coupling_size_MHz": 2.77, "highest_NQR_line_MHz": 2.15}, "N5": {"Vzz_1e21_V_per_m2": -8.65, "asymmetry": 0.37, "Vzz_axis": "at 79° to the line to its nearest atom, an H", "isotope": "14N", "quadrupole_coupling_size_MHz": 4.28, "highest_NQR_line_MHz": 3.6}, "H1": {"Vzz_1e21_V_per_m2": 3.37, "asymmetry": 0.17, "isotope": "2H", "quadrupole_coupling_size_MHz": 0.233, "highest_NQR_line_MHz": 0.184}, "H2": {"Vzz_1e21_V_per_m2": 3.17, "asymmetry": 0.17, "isotope": "2H", "quadrupole_coupling_size_MHz": 0.219, "highest_NQR_line_MHz": 0.174}, "H3": {"Vzz_1e21_V_per_m2": 2.61, "asymmetry": 0.23, "isotope": "2H", "quadrupole_coupling_size_MHz": 0.18, "highest_NQR_line_MHz": 0.146}, "H4": {"Vzz_1e21_V_per_m2": 3.37, "asymmetry": 0.16, "isotope": "2H", "quadrupole_coupling_size_MHz": 0.233, "highest_NQR_line_MHz": 0.184}, "H5": {"Vzz_1e21_V_per_m2": 3.43, "asymmetry": 0.18, "isotope": "2H", "quadrupole_coupling_size_MHz": 0.237, "highest_NQR_line_MHz": 0.189}}}, "ground_state": {"method": "r²SCAN+rVV10", "program": "dft", "energy_above_hull_meV_per_atom": 44, "magnetic_order": "none"}, "notes_on_the_results": {"notes": ["By Löwdin's projections, N2's p orbital along the axis of Vzz holds 1.02 electrons, and the two across it 1.50 each on average; N3's p orbital along the axis of Vzz holds 1.57 electrons, and the two across it 1.18 each on average; N5's p orbital along the axis of Vzz holds 1.70 electrons, and the two across it 1.28 each on average. These counts move charge from anions to cations, so they compare only between sites with like neighbours, and to about 0.03 electron. In our tests such counts followed large changes of a gradient, but not always those of about 10%.", "Where the asymmetry is near 1, Vzz's sign and axis say little."]}, "run_times": {"this_property": ["r²SCAN+rVV10 single point with electric field gradients (74 atoms, 54 k-points): 32 s on 16 vCPUs (AMD EPYC).", "r²SCAN+rVV10 single point (74 atoms, 54 k-points): 55 s on 16 vCPUs (AMD EPYC).", "Together these used 23 vCPU-minutes."]}}